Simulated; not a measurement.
{"formula": "Na2Au2Zn", "space_group": "Immm", "property": "optical response and colour of a metal", "method": {"name": "r²SCAN", "program": "dft", "known_error": "In our tests on 21 metals, its reflectance near 633 nm missed the measured one by 4 percentage points in the median, but by 19 to 28 in copper, TiN and AuAl₂, and in an earlier test by 38 in VN."}, "notes": ["The spectrum is that of independent particles, without local fields or spin–orbit coupling. The free electrons' damping isn't calculated, but taken as 0.1 eV. The transitions between bands are smeared by 0.1 eV, and their lifetimes, which would smooth peaks and dips, are left out.", "A reflectance is a flat surface's at normal incidence, and the colour is that of its mirror reflection in daylight. They and ε are means over polarisations. The film is free-standing and has that mean ε, and the sunlight is AM1.5G. The sphere is far smaller than the wavelength, and a value for a range is a mean over photon energy.", "r²SCAN puts the filled d bands of Au too high, so any transitions from them begin too low, in a true metal by some tenths of an eV.", "The lowest plasmon is taken as the first energy at which ε₁ rises through zero with an ε₂ under 2, or under 5 if that zero is sharp. The strongest peak of energy loss can lie far higher."], "values": {"unscreened_plasma_energy_of_free_electrons_eV": 6.35, "least_unscreened_plasma_energy_over_polarisations_eV": 4.65, "polarisation_of_plasmon_and_onset": "along a", "lowest_plasmon_eV": 7.57, "interband_onset_eV": null, "reflectance_percent": {"450 nm": 59, "550 nm": 60, "633 nm": 70, "650 nm": 72}, "permittivity_at_633_nm": {"ε1": -14, "ε2": 7.0}, "interband_ε2": {"0.5 eV": 34, "0.75 eV": 21, "1 eV": 12, "1.25 eV": 13, "1.5 eV": 18, "2 eV": 5.9, "3 eV": 2.5, "5 eV": 3.0}, "plasmonic_quality_−ε1/ε2_at_633_nm": 2.0, "colour_CIELAB": {"L*": 83, "a*": 5, "b*": 2, "C*": 5}, "sunlight_absorbed_by_an_opaque_piece_percent": 27, "daylight_through_a_10_nm_film_percent": 50, "width_of_hyperbolic_range_eV": 0.65, "absorption_of_a_small_sphere_in_water_um2_per_um3": {"400 to 700 nm": 24, "700 to 1350 nm": 12}, "mean_interband_ε2_from_800_to_2500_nm": 18}, "structure": {"cell": {"a": 4.328, "b": 5.514, "c": 9}, "sites": [["Na", "4i", 0, 0, 0.3036], ["Au", "4g", 0, 0.2566, 0], ["Zn", "2b", 0, 0.5, 0.5]], "relaxed_in": "r²SCAN", "starting_structure": "a calculated one from the Alexandria database"}, "ground_state": {"method": "r²SCAN", "program": "dft", "energy_above_hull_meV_per_atom": 4, "magnetic_order": "none"}, "notes_on_the_results": {"notes": ["The free electrons' plasma energy is 6.35 eV (7.4 along a, 6.7 along b and 4.7 along c). The plasmon is given for light polarised along a, where the crystal conducts best. That polarisation's ε₁ first rises through zero at 3.83 eV, but with an ε₂ of 2.9 that is too damped to count as a plasmon. With such a loss a zero counts only if its width is under a fifth of its energy, and this one's width is more than that energy. The lowest zero that is sharp, or has little loss, is the plasmon at 7.57 eV. By axis, the lowest plasmons are: 7.57 eV (a zero at 3.83 eV is too damped) along a, none under 8 eV along b and 2.12 eV along c.", "Up to 8 eV, the mean ε₂ of the transitions between bands has local peaks of 34 at 0.5 eV, 18 at 1.5 eV and 4.4 at 4.2 eV. For light polarised along a, the ε₂ of the transitions between bands is already over 1 at 0.3 eV, the lowest energy that is looked at, so no onset is given. A clear window, in which it stays under 1 just above the plasmon, is looked for only where the plasmon lies under 5 eV.", "At 633 nm, by axis, ε is −17 + 5.7i along a, −24 + 14i along b and −1.1 + 1.5i along c. Depending on the polarisation, it reflects 87% along a, 83% along b and 40% along c, a contrast of 47 points.", "Between 0.5 and 5 eV, a small sphere of it in water absorbs with its most prominent peak at 3.26 eV, where its cross-section for each volume is 132 μm² per μm³ and ε is −3.4 + 1.2i for the polarisation that absorbs most. The sphere's plasmon needs ε₁ near −3.5 and a small ε₂.", "From 2.44 eV to 3.09 eV the crystal is hyperbolic: ε₁ is negative for one polarisation and positive for another, and in both larger in size than ε₂. The loss matters least at 2.80 eV, where ε is −6.6 + 1.7i along a, −9.2 + 3.8i along b and 3.2 + 2.2i along c. Its lower end is set by the positive ε₁, and just beyond it ε is 1.7 + 1.7i along c. Its upper end is set by the positive ε₁, and just beyond it ε is 3.7 + 3.8i along c."]}, "run_times": {"this_property": ["r²SCAN single point with independent-particle optics (5 atoms, 576 k-points, 288-point k-mesh for the optics, 67 bands, k·p interpolation between the k-points): 61 s on 4 vCPUs (Intel Xeon)."]}}